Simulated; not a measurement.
{"formula": "In2Te3", "space_group": "I4_1md", "property": "band gap under pressure", "method": {"name": "r²SCAN+rVV10, from cells of slightly less and more volume with the shape and atoms relaxed, at 0 K", "program": "dft", "known_error": "In our tests of r²SCAN on nine mostly stiff crystals without moments, the gap's dE/d ln V was on average 1.0 eV from the measured one and its dE/dP 7 meV per GPa, though a soft crystal's error per GPa can be many times that."}, "notes": ["The slopes leave out spin–orbit coupling, which can change them.", "The remaining notes are on the crystal's structure and ground state.", "The gap in r²SCAN+rVV10 is typically 20 to 30% too narrow, by our tests.", "With spin–orbit coupling a gap in r²SCAN+rVV10 is usually too narrow, so it needn't be nearer the real one than the gap without."], "caution": "Some of these results are doubtful; see the notes after them.", "values": {"gap_slope_with_pressure_meV_per_GPa": -180, "gap_slope_with_log_volume_eV": 2.63, "least_direct_gap_slope_with_log_volume_eV": null, "hydrostatic_bulk_modulus_GPa": 14.6}, "structure": {"cell": {"a": 8.071, "c": 12.424}, "sites": [["In", "8b", 0, 0.2342, 0], ["Te", "4a", 0, 0, 0.6119], ["Te", "8b", 0, 0.2385, 0.2251]], "relaxed_in": "r²SCAN+rVV10", "starting_structure": "a calculated one from the Alexandria database"}, "ground_state": {"method": "r²SCAN+rVV10", "program": "dft", "energy_above_hull_meV_per_atom": 39, "band_gap_eV": 1.49, "band_gap_with_spin_orbit_eV": 1.28, "magnetic_order": "none"}, "notes_on_the_results": {"notes": ["With 2% less and more volume (steps of 0.02 in ln V), and the shape and atoms relaxed, the pressure changes by +0.30 and −0.28 GPa, which is a bulk modulus of 14.6 GPa. Each 1% of volume changes a by 0.25% and c by 0.51%.", "The r²SCAN+rVV10 gap changes by −56 meV when squeezed and by +49 meV when stretched, so dE/d ln V is 2.63 eV and dE/dP is −179.8 meV per GPa.", "The least direct gap changes by −12 meV when squeezed and by 0 meV when stretched. Those make no single slope. The squeezed side alone gives a dE/d ln V of 0.60 eV and the stretched side 0.02, and neither counts as a result.", "The remaining notes are on the crystal's structure and ground state.", "The crystal lies 39 meV per atom above another structure of this formula, one from our own calculations in space group Cc."]}, "run_times": {"this_property": ["r²SCAN+rVV10 relaxation in a fixed cell, 5 runs (10 atoms, 5×5×5 k-mesh): from 10 s (1 step) to 25 s (6 steps) on 16 vCPUs (AMD EPYC), summing to 81 s.", "r²SCAN+rVV10 single point with band energies, 3 runs (10 atoms, 3×3×3 k-mesh, bands at 33 k-points): 25 to 27 s each on 4 vCPUs (AMD EPYC), summing to 78 s.", "Together these used 27 vCPU-minutes."]}}